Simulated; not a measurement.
{"formula": "Cs3Ba2UTe6", "space_group": "C2/m", "property": "electric field gradients and quadrupole couplings", "method": {"name": "r²SCAN+rVV10", "program": "dft", "known_error": "In our tests on 74 crystals, none a known magnet or with a U, 83 quadrupole couplings lay typically 10% from the measured ones, but small ones can be far off, and in four salts with nearly degenerate d orbitals Fe's Mössbauer splittings were mostly 1.6 to 3 times too large."}, "notes": ["The gradients are for atoms at rest. Vzz is the tensor's principal value of largest size. A coupling is the size of eQVzz/h, for the isotope's tabulated quadrupole moment Q (Stone, IAEA, INDC(NDS)-0833, 2021). A site's number counts its element's sites in the structure's order.", "Spin–orbit coupling is left out, which can move the gradients at and beside U and Te. In our tests it moved some heavy elements' by next to nothing, and Bi's in Bi₂Se₃ by over half.", "The gradients are those of the magnetic state, whose order, uneven filling of the orbitals or slight distortion can give a site a gradient or an asymmetry that the structure's symmetry forbids. Where it makes a site's atoms differ, the largest is given. An NQR line leaves out the hyperfine field of that order, which would split it.", "The remaining notes are on the crystal's structure and ground state.", "A partly filled 5f shell has several states in r²SCAN, and a calculation can end in one that is up to 0.1 eV per atom above the lowest, with another gap and another ranking of the magnetic orders.", "The ground state's moments on uranium are the spins alone, without the orbital moments that spin–orbit coupling brings. The real moments on uranium, and their order, may be quite different, or they may vanish.", "With moments on an open 5f shell, the gap in r²SCAN+rVV10 was typically one to two thirds of HSE06's in our tests, both without spin–orbit coupling, which may narrow them.", "r²SCAN+rVV10 can choose the wrong magnetic order, or give one to a crystal that really has none."], "values": {"sites": {"Cs1": {"Vzz_1e21_V_per_m2": -9.17, "asymmetry": 0.29, "isotope": "133Cs", "quadrupole_coupling_size_MHz": 0.761, "highest_NQR_line_MHz": 0.162}, "Cs2": {"Vzz_1e21_V_per_m2": -6.87, "asymmetry": 0.08, "isotope": "133Cs", "quadrupole_coupling_size_MHz": 0.569, "highest_NQR_line_MHz": 0.122}, "Ba": {"Vzz_1e21_V_per_m2": 3.65, "asymmetry": 0.28, "Vzz_axis": "at 60° to its shortest bond (to Te)", "isotope": "137Ba", "quadrupole_coupling_size_MHz": 20.8, "highest_NQR_line_MHz": 10.6}, "U": {"Vzz_1e21_V_per_m2": null}, "Te1": {"Vzz_1e21_V_per_m2": 7.51, "asymmetry": 0.16}, "Te2": {"Vzz_1e21_V_per_m2": 7.41, "asymmetry": 0.2}}}, "structure": {"cell": {"a": 8.462, "b": 14.577, "c": 9.179, "beta": 107.77}, "sites": [["Cs", "2a", 0, 0, 0], ["Cs", "4g", 0, 0.3212, 0], ["Ba", "4h", 0, 0.165, 0.5], ["U", "2d", 0, 0.5, 0.5], ["Te", "4i", 0.278, 0, 0.7046], ["Te", "8j", 0.2126, 0.353, 0.6986]], "relaxed_in": "r²SCAN+rVV10", "starting_structure": "a calculated one from the Alexandria database"}, "ground_state": {"method": "r²SCAN+rVV10", "program": "dft", "energy_above_hull_meV_per_atom": 11, "magnetic_order": "antiferromagnetic"}, "notes_on_the_results": {"notes": ["In 10²¹ V/m², Vzz comes out as +1.11 (asymmetry 0.79) at U. That isn't given as a value, since the f shell may be partly filled, and this calculation can't be relied on for which of its orbitals are filled."]}, "run_times": {"this_property": ["r²SCAN+rVV10 single point with electric field gradients (24 atoms, 48 k-points, spin-polarised): 1.9 min on 16 vCPUs (Intel Xeon)."]}}